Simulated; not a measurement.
{"formula": "RbHIBr", "space_group": "Pm", "property": "orbital make-up of the electronic states", "method": {"name": "r²SCAN+rVV10, with Löwdin's projections of the states", "program": "our DFT code", "known_error": "In our tests on 61 crystals, our DFT code and VASP agreed within 0.05 eV on a centre and 1 point on a share nine times in ten, but another choice of orbitals often changes a share by 10 to 60% of itself, and typically moves a centre by 0.1 eV, or by 0.3 for an early metal's d and 0.7 for a metal's p."}, "notes": ["Our DFT code projects the states on free atoms' orbitals, made orthogonal by Löwdin's method, and our own script averages over energy, so counts and shares are approximate.", "A shell's centre is the mean energy of the middle 80% of its filled states, over all its element's atoms, and its marks are the means around their 10% and 90% points. Its count includes its share of the bonds, so a formally empty shell has one too.", "Energies are from the valence-band top, and states are counted down to −12 eV, or −17 for Rb 4p, I 5p and Br 4p. A shell may have gaps between its marks, so its centre is a mean and needn't be a level. Weight in a distant band can pull a mark far out, and the centre too.", "The shares of the highest filled and the lowest empty state are means over any states that are degenerate with them. Those within 0.3 eV can differ, since a flatter band nearby can outweigh that state.", "These states are calculated without spin–orbit coupling, which would split Br 4p, I 5p and Rb 4p.", "The remaining notes are on the crystal's structure and ground state.", "The gap of a halide in r²SCAN+rVV10 is typically 25 to 35% too narrow, by our tests.", "With spin–orbit coupling a gap in r²SCAN+rVV10 is usually too narrow, so it needn't be nearer the real one than the gap without."], "caution": "Some of these results are doubtful; see the notes after them.", "values": {"filled_shells": {"Rb 4p": {"electrons_per_atom": 6.0, "centre_eV": -9.82, "lower_mark_eV": -9.9, "upper_mark_eV": -9.7}, "H 1s": {"electrons_per_atom": 0.7, "centre_eV": -5.18, "lower_mark_eV": -9.1, "upper_mark_eV": -4.2}, "I 5p": {"electrons_per_atom": 5.5, "centre_eV": -0.62, "lower_mark_eV": -2.1, "upper_mark_eV": -0.2}, "Br 4p": {"electrons_per_atom": 5.4, "centre_eV": -2.04, "lower_mark_eV": -5.0, "upper_mark_eV": -0.8}}, "shares_within_0.3_eV_of_the_valence_band_top_percent": {"I 5p": 83, "Br 4p": 16, "the rest": 1}, "shares_within_0.3_eV_of_the_conduction_band_bottom_percent": {"H 1s": 31, "Br 4p": 14, "I 5p": 9, "the rest": 45}, "shares_of_the_highest_filled_state_percent": {"I 5p": 70, "Br 4p": 29}, "shares_of_the_lowest_empty_state_percent": {"H 1s": 15, "Br 4p": 6, "I 5p": 4, "the rest": 75}}, "structure": {"cell": {"a": 5.882, "b": 4.611, "c": 5.454, "beta": 98.37}, "sites": [["Rb", "1a", 0, 0, 0], ["H", "1b", 0.2535, 0.5, 0.6907], ["I", "1b", 0.5024, 0.5, 0.9848], ["Br", "1b", 0.0151, 0.5, 0.4977]], "relaxed_in": "r²SCAN+rVV10", "starting_structure": "a calculated one from the Alexandria database"}, "ground_state": {"method": "r²SCAN+rVV10", "program": "our DFT code", "energy_above_hull_meV_per_atom": 56, "magnetic_order": "none"}, "notes_on_the_results": {"notes": ["The highest energy at which Rb 4p holds most of the states is −9.61 eV, and the next band begins 4.30 eV above that.", "The rest of the states lies in shells that aren't named, such as most elements' outer s, or in no orbital, as between the atoms. At the conduction-band bottom it is so large that the named shells are a poor description. Most metals' empty p shells aren't projected on, so their neighbours' counts and shares take in part of that weight."]}, "run_times": {"this_property": ["Our DFT code, r²SCAN+rVV10 single point with density of states (4 atoms, 150 k-points, 1,320-point k-mesh for the density of states): 33 s on 16 vCPUs (Intel Xeon)."]}}